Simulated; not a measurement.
{"formula": "LaYMg", "space_group": "Cmcm", "property": "magnetic moments under pressure", "method": {"name": "r²SCAN, from cells of slightly less and more volume with the shape and atoms relaxed, at 0 K", "program": "dft", "known_error": "In our tests of r²SCAN on three strongly magnetic metals, the net moment's fall with pressure was within 12% of the measured one in two of them, but three times too small in YFe₂, and in 29 crystals whose d ln m/d ln V was 1 or more, another meta-GGA found no magnetic order in half, and typically differed by a factor of two in the rest."}, "caution": "Some of these results are doubtful; see the notes after them.", "values": {"log_moment_slope_with_log_volume": null, "hydrostatic_bulk_modulus_GPa": null}, "structure": {"cell": {"a": 5.456, "b": 12.744, "c": 5.436}, "sites": [["La", "4c", 0, 0.0883, 0.25], ["Y", "4c", 0, 0.3995, 0.25], ["Mg", "4c", 0, 0.7512, 0.25]], "relaxed_in": "r²SCAN", "starting_structure": "a calculated one from the Alexandria database"}, "ground_state": {"method": "r²SCAN", "program": "dft", "energy_above_hull_meV_per_atom": 28, "magnetic_order": "ferromagnetic", "kind_of_order_is_decided_in_this_method": false}, "notes_on_the_results": {"notes": ["Under pressure the cell has a strain that costs next to nothing, so no slope is given.", "Its elastic constants didn't settle whether the structure is mechanically stable, and these results are for it with its symmetry kept.", "The remaining notes are on the crystal's structure and ground state.", "The magnetic order is undecided, since the lowest states are too close to rank with confidence. DFT often gives a metal weak moments that the real one lacks, so this one's may not be real."]}, "run_times": {"this_property": ["r²SCAN relaxation in a fixed cell, 5 runs (6 atoms, 504 k-points, spin-polarised): from 35 s (3 steps) to 6.3 min (4 steps) on 16 vCPUs (AMD EPYC), summing to 14 min."]}}